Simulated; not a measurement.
{"formula": "CaMnTi8(PO4)12", "space_group": "R-3", "property": "magnetic ground state among collinear orders", "method": {"name": "r²SCAN+U (U = 1.7 eV on Mn and 1.4 eV on Ti)", "program": "dft", "known_error": "On oxides and halides with a U in our tests, it told rightly whether a magnet has a net moment or is an antiferromagnet in 158 of 184, missed measured ordered moments by 0.3 μB on average, and gave an order to 10 of 11 that really have none. Its competing phases and elements may have used any of our builds. Put on one zero, their energies agreed within 0.13 meV per atom in nine of ten, but about one magnetic run in fifty ended in another state."}, "notes": ["The moments are spins alone, and a site's is that within a sphere whose radius is about 0.4 of its atom's shortest bond.", "In our tests on oxides of divalent Mn or Ni, the gap in r²SCAN with a U was mostly too narrow, by up to 1.8 eV."], "caution": "Some of these results are doubtful; see the notes after them.", "structure": {"cell": {"a": 8.506, "c": 42.999}, "sites": [["Ca", "3a", 0, 0, 0], ["Mn", "3b", 0, 0, 0.5], ["Ti", "6c", 0, 0, 0.075], ["Ti", "6c", 0, 0, 0.1826], ["Ti", "6c", 0, 0, 0.3205], ["Ti", "6c", 0, 0, 0.4276], ["P", "18f", 0.0037, 0.2871, 0.6253], ["P", "18f", 0.008, 0.2907, 0.1273], ["O", "18f", 0.0168, 0.1948, 0.0976], ["O", "18f", 0.0078, 0.8154, 0.405], ["O", "18f", -0.0037, 0.8186, 0.0438], ["O", "18f", 0.0153, 0.836, 0.5394], ["O", "18f", 0.0277, 0.1996, 0.1561], ["O", "18f", 0.0592, 0.2099, 0.6524], ["O", "18f", 0.0397, 0.2037, 0.7928], ["O", "18f", 0.0605, 0.213, 0.2966]], "relaxed_in": "r²SCAN+U (U = 1.7 eV on Mn and 1.4 eV on Ti)", "starting_structure": "a calculated one from the Materials Project"}, "values": {"magnetic_order": "ferromagnetic", "kind_of_order_is_decided_in_this_method": false, "net_moment_μB_per_formula_unit": 5.0, "magnetisation_T": 0.065, "site_moments_μB": {"Mn": 4.36}}, "ground_state": {"method": "r²SCAN+U", "program": "dft", "energy_above_hull_meV_per_atom": 0}, "notes_on_the_results": {"notes": ["The magnetic order is undecided, since the lowest states are too close to rank with confidence. One of them has opposed spins and no net moment, and the values are for another. The spins lie 8.5 Å or more apart and hardly couple, so they would be paramagnetic at all but the lowest temperatures.", "This is the lowest state found from four collinear starts. With the full k-points, and relaxed only where that promised a gain, the best other state, in which the share of Mn–Mn pairs that are opposed is none at 8.51 Å and all at 15.15 Å, lies within 0.1 meV per Mn of it."]}}